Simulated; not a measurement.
{"formula": "SrIrIn6", "space_group": "P4/mmm", "property": "Bader charges", "method": {"name": "r²SCAN, with Bader's analysis of the density", "program": "our DFT code", "known_error": "In our tests on over 100 crystals, our DFT code's and VASP's mean charges of an element differed by 0.01 e in the median, and by about 0.3 e at most, in perchlorates, where our DFT code's match a calculation with all the electrons."}, "notes": ["Sites are numbered by element in the order of the structure's list, and are given only where an element's atoms differ by 0.05 e or more.", "A Bader charge is not an oxidation state: in a salt it's usually smaller, and in an alloy it also counts how the atoms share the space.", "Our own script averages the atoms' charges, and gives any maximum of the density on a bond between two like atoms of a non-metal or metalloid to those atoms.", "Electrons between the atoms, as in an electride, count as an atom's unless the density has a maximum there.", "The values leave out spin–orbit coupling."], "values": {"mean_charges_e": {"Sr": 1.38, "Ir": -1.34, "In": -0.01}, "charges_of_unlike_sites_e": {"In1": -0.64, "In2": 0.31}, "mean_basin_volumes_Å3": {"Sr": 22.0, "Ir": 25.7, "In": 26.2}}, "structure": {"cell": {"a": 4.628, "c": 9.574}, "sites": [["Sr", "1a", 0, 0, 0], ["Ir", "1b", 0, 0, 0.5], ["In", "2h", 0.5, 0.5, 0.1455], ["In", "4i", 0, 0.5, 0.3415]], "relaxed_in": "r²SCAN", "starting_structure": "a calculated one from the Alexandria database"}, "ground_state": {"method": "r²SCAN", "program": "our DFT code", "energy_above_hull_meV_per_atom": 23, "magnetic_order": "none"}, "notes_on_the_results": {"notes": ["The remaining notes are on the crystal's structure and ground state.", "The crystal lies 23 meV per atom above another structure of this formula, one from OQMD in space group Pmma."]}, "run_times": {"this_property": ["Our DFT code, r²SCAN single point with Bader charges (8 atoms, 432 k-points): 33 s on 4 vCPUs (Intel Xeon)."]}}